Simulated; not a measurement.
{"formula": "FePa6Cl15", "space_group": "I4/mmm", "property": "magnetic ground state among collinear orders", "method": {"name": "r²SCAN+U+rVV10 (U = 2.5 eV on Fe)", "program": "dft", "known_error": "On oxides and halides with a U in our tests, it told rightly whether a magnet has a net moment or is an antiferromagnet in 158 of 184, missed measured ordered moments by 0.3 μB on average, and gave an order to 10 of 11 that really have none."}, "notes": ["The moments are spins alone, and a site's is that within a sphere whose radius is about 0.4 of its atom's shortest bond.", "A label such as Pa2 counts that element's sites, in the structure's order.", "The values with spin–orbit coupling rest on a further run, with no atom moved and the spins started along c. All the others leave it out.", "Few compounds of Pa have been made, so a missing competing phase is likelier than usual.", "A partly filled 5f shell has several states in r²SCAN, and a calculation can end in one that is up to 0.1 eV per atom above the lowest, with another gap and another ranking of the magnetic orders. An order of the 5f electrons can distort a crystal far more here than it really does: in our tests it strained a cubic one by 3.5%.", "The moments on protactinium are the spins alone, without the orbital moment, which opposes the spin and is usually as large or larger. The real moments on protactinium, and their order, may be quite different, or they may vanish.", "r²SCAN puts the filled 5f levels of protactinium too high and the empty ones too low, so the real gap may be much wider than r²SCAN's, as it was by 1.5 to 2 eV in our tests of three dioxides.", "With spin–orbit coupling a gap in r²SCAN+U+rVV10 is usually too narrow, so it needn't be nearer the real one than the gap without."], "caution": "Some of these results are doubtful; see the notes after them.", "structure": {"cell": {"a": 11.111, "c": 10.519}, "sites": [["Fe", "2a", 0, 0, 0], ["Pa", "4e", 0, 0, 0.237], ["Pa", "8i", 0.2502, 0, 0], ["Cl", "2b", 0, 0, 0.5], ["Cl", "4c", 0, 0.5, 0], ["Cl", "8h", 0.2476, 0.2476, 0], ["Cl", "16n", 0, 0.2487, 0.2583]], "relaxed_in": "r²SCAN+U+rVV10 (U = 2.5 eV on Fe)", "starting_structure": "a calculated one from the Alexandria database"}, "values": {"magnetic_order": "antiferromagnetic", "kind_of_order_is_decided_in_this_method": true, "net_moment_μB_per_formula_unit": 0.0, "site_moments_μB": {"Fe": [1.65, -1.65], "Pa2": [1.09, -1.09], "Pa1": [0.94, -0.94]}, "with_spin_orbit": {"sizes_of_spin_moments_μB": {"Fe": 1.62, "Pa": {"from": 0.87, "to": 1.01}}}, "without_it_on_the_same_k_points": {"sizes_of_spin_moments_μB": {"Fe": 1.65, "Pa": {"from": 0.94, "to": 1.09}}}, "list_of_orders": [{"order": "the ground state's order (spins opposed in all of the Fe–Pa1 pairs at 2.49 Å, all of the Fe–Pa2 pairs at 2.78 Å, none of the Pa1–Pa1 pairs at 5.53 Å, all of the bridged Pa2–Pa2 pairs at 5.55 Å and half of the Pa2–Pa2 pairs at 6.56 Å)", "energy_meV_per_magnetic_atom": -2.2}, {"order": "Fe opposed to Pa (spins opposed in all of the Fe–Pa1 pairs at 2.49 Å, all of the Fe–Pa2 pairs at 2.78 Å, none of the Pa1–Pa1 pairs at 5.53 Å, none of the bridged Pa2–Pa2 pairs at 5.55 Å and none of the Pa2–Pa2 pairs at 6.56 Å)", "energy_meV_per_magnetic_atom": 0}, {"order": "spins opposed in all of the Fe–Pa1 pairs at 2.49 Å, all of the Fe–Pa2 pairs at 2.78 Å, none of the Pa1–Pa1 pairs at 5.53 Å, none of the bridged Pa2–Pa2 pairs at 5.55 Å and all of the Pa2–Pa2 pairs at 6.56 Å", "energy_meV_per_magnetic_atom": 0.0}, {"order": "spins opposed in half of the Fe–Pa1 pairs at 2.49 Å, half of the Fe–Pa2 pairs at 2.78 Å, all of the Pa1–Pa1 pairs at 5.53 Å, all of the bridged Pa2–Pa2 pairs at 5.55 Å and half of the Pa2–Pa2 pairs at 6.56 Å", "energy_meV_per_magnetic_atom": 42}]}, "ground_state": {"method": "r²SCAN+U+rVV10", "program": "dft", "energy_above_hull_meV_per_atom": 131}, "notes_on_the_results": {"notes": ["By their coarse meshes of k-points, the list's energies can be several meV off.", "The crystal's relaxation began in space group Im-3m with 22 atoms in the primitive cell, and didn't keep that symmetry.", "The lowest calculated mixture of competing phases rests on the fitted energy of Fe, with which that metal's compounds are usually off by 0.1 eV for each of its atoms, and seldom by over 0.3. Alloys and other metal-rich compounds of Fe are left out in r²SCAN+U+rVV10, and one of them might lower the mixture.", "Spins are opposed in all of the Fe–Pa1 pairs at 2.49 Å and in all of the Fe–Pa2 pairs at 2.78 Å. The pairs that Cl bridges at over 140° are Pa–Cl–Pa at 5.53 Å (180°), all parallel; and Pa–Cl–Pa at 5.55 Å (180°), all opposed.", "This is the lowest state found from 32 collinear starts. The list's distances and energies, per Fe or Pa atom, are from rougher runs with fewer k-points, on the structure relaxed from parallel spins. With the two compared states relaxed and with the full k-points, this state lies 2.2 meV per Fe or Pa atom below the state that parallel spins led to. Some spins of a parallel start turned over by themselves, so there is no relaxed parallel state to compare with. The list leaves out further states, from +11.4 up.", "The ground state's band edges weren't searched for again with spin–orbit coupling, so its gap with that may be too wide."]}}